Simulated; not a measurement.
{"formula": "SiO2", "space_group": "C222_1", "property": "effective masses", "method": {"name": "r²SCAN without spin–orbit coupling or phonons, as the bare bands' conductivity masses, averaged over each edge's carriers at 300 K", "program": "The DFT code and BoltzTraP2 26.3.1", "known_error": "In our tests against HSE06 with spin–orbit coupling, r²SCAN's mean masses were 8% off for the electrons of 12 semiconductors and 13% off for the holes of nine, which were mostly too light."}, "notes": ["A carrier's mass is the harmonic mean over directions.", "The distance to the next band is the least at one k-point, among the states within 0.1 eV of the edge.", "Values are capped at 50 mₑ. A heavier mass is only rough, and the interpolation's noise can make it far too light.", "Coordinates of k are in the reciprocal axes of the conventional cell.", "The remaining notes are on the crystal's structure and ground state.", "The gap in r²SCAN is typically 20 to 30% too narrow, by our tests."], "caution": "The crystal's structure or ground state is in some doubt; see the notes after the results.", "structure": {"cell": {"a": 4.933, "b": 8.821, "c": 8.208}, "sites": [["Si", "8c", 0.0907, 0.1639, 0.4372], ["O", "4a", 0.809, 0, 0], ["O", "4b", 0, 0.1543, 0.25], ["O", "8c", 0.1608, 0.2182, 0.9514]], "relaxed_in": "r²SCAN", "starting_structure": "a calculated one from the Materials Project"}, "values": {"electron_mass_mₑ": 0.56, "electron_masses_by_direction_mₑ": {"along a": 0.56, "along b": 0.56, "along c": 0.56}, "electron_density_of_states_mass_mₑ": 0.55, "effective_density_of_conduction_states_at_300_K_per_cm3": 1e+19, "conduction_bottom_at": "Γ", "distance_to_the_next_conduction_band_eV": 2.21, "hole_mass_mₑ": 2.8, "hole_masses_by_direction_mₑ": {"along c": 1.4, "along a": 2.9, "along b": "over 50"}, "hole_density_of_states_mass_mₑ": 6.9, "effective_density_of_valence_states_at_300_K_per_cm3": 4.5e+20, "valence_top_at": "zone-boundary point k = (0, 1, 0)", "distance_to_the_next_valence_band_eV": 0.06}, "measured": ["Measured on SiO2 (amorphous): electron mass 0.5 m_e (film, tunnelling effective mass, thermally grown thin oxide, Fowler-Nordheim tunnelling)."], "ground_state": {"method": "r²SCAN", "program": "dft", "energy_above_hull_meV_per_atom": 9, "magnetic_order": "none"}, "notes_on_the_results": {"notes": ["The valence band comes within 0.02 eV of its top at Γ too.", "Holes, whose edge lies at the zone-boundary point k = (0, 1, 0): 1.36 mₑ along c, 2.93 along a and over 480 along b, with a harmonic mean of 2.79. Their band comes within 0.02 eV of that edge at Γ, where the gap counts as direct. Their density-of-states mass, with all bands and valleys, is 6.86 mₑ. At the edge's own wavevector, the next band lies 0.56 eV lower. Among the states within 0.1 eV of the edge, that vertical distance falls to about 0.06 eV.", "The remaining notes are on the crystal's structure and ground state.", "The crystal's relaxation began in space group P2_1 with 12 atoms in the primitive cell, and ended within 0.03 Å of the higher symmetry of space group C222_1.", "The crystal lies 9 meV per atom above another structure of this formula, a measured one (COD 9005017) in space group P3_221."]}, "run_times": {"this_property": ["r²SCAN single point with band energies, 5 runs (12 atoms, 48 k-points): from 6 s (bands at 100 k-points) to 23 s (bands at 320 k-points) on 16 vCPUs, summing to 58 s.", "r²SCAN single point with band energies (12 atoms, 48 k-points, bands at 1 k-point): 8 s on 4 vCPUs (Intel Xeon).", "BoltzTraP2, band interpolation and Boltzmann transport (12 atoms, 5 bands, 482 irreducible k-points): 7 s on 4 vCPUs (AMD EPYC).", "Together these used 16 vCPU-minutes."]}}